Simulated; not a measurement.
{"formula": "NaMgBeF5", "space_group": "C2/c", "property": "Bader charges", "method": {"name": "r²SCAN, with Bader's analysis of the density", "program": "our DFT code", "known_error": "In our tests on over 100 crystals, our DFT code's and VASP's mean charges of an element differed by 0.01 e in the median, and by about 0.3 e at most, in perchlorates, where our DFT code's match a calculation with all the electrons."}, "notes": ["A Bader charge is not an oxidation state: in a salt it's usually smaller, and in an alloy it also counts how the atoms share the space.", "Our own script averages the atoms' charges, and gives any maximum of the density on a bond between two like atoms of a non-metal or metalloid to those atoms.", "The remaining notes are on the crystal's structure and ground state.", "The gap of a halide in r²SCAN is typically 25 to 35% too narrow, by our tests."], "structure": {"cell": {"a": 6.472, "b": 8.521, "c": 7.062, "beta": 113.82}, "sites": [["Na", "4e", 0, 0.3369, 0.25], ["Mg", "4a", 0, 0, 0], ["Be", "4e", 0, 0.6819, 0.25], ["F", "4e", 0, 0.0818, 0.25], ["F", "8f", 0.1058, 0.2121, 0.6325], ["F", "8f", 0.1772, 0.4295, 0.9081]], "relaxed_in": "r²SCAN", "starting_structure": "a calculated one from the Alexandria database"}, "values": {"mean_charges_e": {"Na": 0.92, "Mg": 1.8, "Be": 1.78, "F": -0.9}, "mean_basin_volumes_Å3": {"Na": 8.6, "Mg": 4.4, "Be": 1.3, "F": 15.0}}, "ground_state": {"method": "r²SCAN", "program": "our DFT code", "energy_above_hull_meV_per_atom": 0, "magnetic_order": "none"}, "run_times": {"this_property": ["Our DFT code, r²SCAN single point with Bader charges (16 atoms, 245 k-points): 8 s on 16 vCPUs (Intel Xeon)."]}}